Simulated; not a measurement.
{"formula": "K2S2", "space_group": "P-62m", "property": "orbital make-up of the electronic states", "method": {"name": "r²SCAN+rVV10, with Löwdin's projections of the states", "program": "our DFT code", "known_error": "In our tests on 61 crystals, our DFT code and VASP agreed within 0.05 eV on a centre and 1 point on a share nine times in ten, but another choice of orbitals often changes a share by 10 to 60% of itself, and typically moves a centre by 0.1 eV, or by 0.3 for an early metal's d and 0.7 for a metal's p."}, "notes": ["Our DFT code projects the states on free atoms' orbitals, made orthogonal by Löwdin's method, and our own script averages over energy, so counts and shares are approximate.", "A shell's centre is the mean energy of the middle 80% of its filled states, over all its element's atoms, and its marks are the means around their 10% and 90% points. Its count includes its share of the bonds, so a formally empty shell has one too.", "Energies are from the valence-band top, and states are counted down to −17 eV. A shell may have gaps between its marks, so its centre is a mean and needn't be a level. Weight in a distant band can pull a mark far out, and the centre too.", "The shares of the highest filled and the lowest empty state are means over any states that are degenerate with them. Those within 0.3 eV can differ, since a flatter band nearby can outweigh that state.", "The rest of the states lies in shells that aren't named, such as most elements' outer s, or in no orbital, as between the atoms. At the lowest empty state it is so large that the named shells are a poor description. Most metals' empty p shells aren't projected on, so their neighbours' counts and shares take in part of that weight.", "The remaining notes are on the crystal's structure and ground state.", "The gap in r²SCAN+rVV10 is typically 20 to 30% too narrow, by our tests."], "values": {"filled_shells": {"K 3p": {"electrons_per_atom": 6.0, "centre_eV": -13.46, "lower_mark_eV": -13.7, "upper_mark_eV": -13.1}, "S 3p": {"electrons_per_atom": 4.8, "centre_eV": -2.1, "lower_mark_eV": -5.0, "upper_mark_eV": -0.3}}, "shares_within_0.3_eV_of_the_valence_band_top_percent": {"S 3p": 96, "the rest": 4}, "shares_within_0.3_eV_of_the_conduction_band_bottom_percent": {"S 3p": 63, "the rest": 37}, "shares_of_the_highest_filled_state_percent": {"S 3p": 98, "the rest": 2}, "shares_of_the_lowest_empty_state_percent": {"S 3p": 56, "the rest": 44}}, "structure": {"cell": {"a": 8.45, "c": 5.779}, "sites": [["K", "3f", 0.3074, 0, 0], ["K", "3g", 0.6422, 0, 0.5], ["S", "2e", 0, 0, 0.3164], ["S", "4h", "1/3", "2/3", 0.185]], "relaxed_in": "r²SCAN+rVV10", "starting_structure": "a calculated one from the Materials Project"}, "ground_state": {"method": "r²SCAN+rVV10", "program": "our DFT code", "energy_above_hull_meV_per_atom": 0, "magnetic_order": "none"}, "notes_on_the_results": {"notes": ["The highest energy at which K 3p holds most of the states is −12.85 eV, and the next band begins 2.50 eV above that."]}, "run_times": {"this_property": ["Our DFT code, r²SCAN+rVV10 single point with density of states (12 atoms, 80 k-points, 640-point k-mesh for the density of states): 17 s on 16 vCPUs (AMD EPYC)."]}}